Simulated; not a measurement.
{"material": "amorphous Hf₅₁Al₂₄Sr₁₆Ti₉ oxide", "family": "amorphous high-κ oxides", "design": {"base": "Hf", "second": "Al", "second_percent": 24, "third": "Sr", "third_percent": 16, "fourth": "Ti", "fourth_percent": 9, "nitrogen": 0}, "nominal_atomic_percent": {"Al": 8.82, "Hf": 18.75, "O": 63.24, "Sr": 5.88, "Ti": 3.31}, "method": "The learned potential PET-MAD-S 1.6 cooled 6 melts of about 101 atoms (starting temperature 4100 to 4500 K) at 89 to 99 K/ps, with its pressure corrected to DFT's, to 45% of their starting temperature, and then to 300 K in a few ps. r²SCAN+rVV10 then relaxed each glass's atoms and volume at 0 K. Springs kept the hot anions from pairing. So fast a quench leaves more disorder than a real glass has, and the composition may really crystallise or unmix. VASP then calculated the cells in r²SCAN+rVV10 at one k-point, without spin. A cell counts as relaxed if no force is over 0.15 eV/Å. A learned potential proposes how the ions follow a strain or a field, and directions in which it slides are pinned. That can leave one cell's modulus a fifth too high. The moduli are Voigt's averages, an upper bound. Neighbours are counted within 1.32 times the cation's usual distance to its three nearest anions, and their means are over the cations. The mean bond length averages each kind of bond's median. The formation energy is from the elements' crystals and molecules, whose runs had their own cutoff and k-meshes, with no correction. The electrons' responses are plain r²SCAN's. The spectrum is of independent electrons on a finer mesh, with the empty bands raised by HSE06's shift. Tauc's line is fitted where α is 30,000 to 200,000 per cm, and no gap is given where it ends well below the cells' lowest transitions. The index is at 633 nm, from ε∞ in a finite field, with that spectrum's dispersion.", "check_against_measurements": {"summary": "Against measurements on dense films and bulk glasses of oxides and oxynitrides, this method's mean error, and its root-mean-square error in a change, were: density 1% low and 5% (45 cases); Young's modulus 18% low and 21% (29 cases); index 1% high and 3% (34 cases); dielectric constant κ 3% low and 37% (76 cases); Tauc gap 13% low and 23% (31 cases, and 1 with no value). Over amorphous materials of all sorts, they were 1% high and 2% for 50 bond lengths, and 1% high and 13% for 53 coordination numbers. No formation energy or thermal conductivity was compared.", "properties": {"density": {"bar": "met", "least_change_taken_as_resolved": "12%"}, "Young's modulus": {"bar": "missed, with an error in a change of 21% (23% among films), against a bar of 11% and 64% for predicting no change", "least_change_taken_as_resolved": "26%"}, "refractive index": {"bar": "missed, with an error in a change of 4.1% among films, against a bar of 3.5% and 19% for predicting no change", "least_change_taken_as_resolved": "7%"}, "dielectric constant κ": {"bar": "missed, with an error in a change of 37% (45% among films), against a bar of 15% and 90% for predicting no change", "least_change_taken_as_resolved": "57%"}, "Tauc gap": {"bar": "missed, with an error in a change of 23%, against a bar of 9% and 39% for predicting no change", "least_change_taken_as_resolved": "26%"}, "mean bond length": {"bar": "missed, with an error in a change of 2.7% among films, against a bar of 2% and 22% for predicting no change", "least_change_taken_as_resolved": "4%"}, "mean coordination number": {"bar": "missed, with an error in a change of 13% (15% among films), against a bar of 10% and 69% for predicting no change", "least_change_taken_as_resolved": "17%"}}}, "density_g_per_cm3": {"mean": 6.853, "standard_error": 0.09, "cells": 6}, "youngs_modulus_gpa": {"mean": 121.807, "standard_error": 2.966, "cells": 6}, "refractive_index": {"mean": 1.959, "standard_error": 0.013, "cells": 4}, "static_dielectric_constant": {"mean": 15.554, "standard_error": 0.968, "cells": 4}, "tauc_gap_ev": {"mean": 4.75, "standard_error": 0.065, "cells": 4}, "mean_coordination": {"mean": 5.955, "standard_error": 0.076, "cells": 6}, "mean_bond_length_angstrom": {"mean": 2.138, "standard_error": 0.008, "cells": 6}, "formation_energy_ev_per_atom": {"mean": -3.531, "standard_error": 0.004, "cells": 6}, "reuss_lower_bound_on_youngs_modulus_gpa": 103.348, "neighbours": {"Al": {"O": {"number": 4.611, "median_distance_angstrom": 1.81}}, "Hf": {"O": {"number": 6.212, "median_distance_angstrom": 2.1}}, "O": {"Al": {"number": 0.65, "median_distance_angstrom": 1.81}, "Hf": {"number": 1.833, "median_distance_angstrom": 2.1}, "Sr": {"number": 0.721, "median_distance_angstrom": 2.618}, "Ti": {"number": 0.264, "median_distance_angstrom": 1.899}}, "Sr": {"O": {"number": 7.667, "median_distance_angstrom": 2.618}}, "Ti": {"O": {"number": 5.05, "median_distance_angstrom": 1.899}}}, "spectrum": {"note": "Near and below the gap it includes the defect states that so fast a quench leaves.", "photon_energy_ev": [3.8, 4.3, 4.8, 5.3, 5.8, 6.3, 6.8, 7.3, 7.8], "epsilon_2": [0.0, 0.0, 0.01, 0.161, 0.6, 1.067, 1.698, 2.667, 3.574]}, "notes_on_the_results": {"remarks": ["HSE06's highest filled and lowest empty levels at Γ, which may be a defect's, lie 4.94, 4.82, 4.45, 4.91 eV apart in the cells. It puts the six levels on each side of the gap 1.27 eV further apart, on average, than r²SCAN does.", "Tauc's line is fitted to the cells' mean r²SCAN spectrum of independent electrons, raised by that much, where α is 30,000 to 200,000 cm⁻¹. α first reaches 10,000 cm⁻¹ at 5.15 eV and 100,000 cm⁻¹ at 6.05 eV.", "The cells' own indices are 1.964, 1.921, 1.963, 1.985, and those cells' mean density is 6.834 g/cm³."]}, "run_times": ["melt and quench on the learned potential PET-MAD-S 1.6 (with VASP's single points, to correct its pressure), 6 runs (98 to 103 atoms): 4,542 to 9,160 s each on 4 vCPUs (AMD EPYC, Intel Xeon).", "r²SCAN+rVV10 relaxation in VASP, 6 runs (98 to 103 atoms): 300 to 885 s each on 16 vCPUs (AMD EPYC, Intel Xeon).", "r²SCAN response to a field in VASP, 4 runs (98 to 103 atoms): 699 to 2,618 s each on 16 vCPUs (AMD EPYC, Intel Xeon).", "r²SCAN+rVV10 force constants in VASP, 4 runs (98 to 103 atoms): 617 to 1,974 s each on 16 vCPUs (AMD EPYC, Intel Xeon).", "r²SCAN+rVV10 elastic constants in VASP, 6 runs (98 to 103 atoms): 736 to 2,396 s each on 16 vCPUs (AMD EPYC, Intel Xeon).", "HSE06 levels in VASP, 4 runs (98 to 103 atoms): 155 to 328 s each on 16 vCPUs (AMD EPYC, Intel Xeon).", "r²SCAN optical spectrum in VASP, 4 runs (98 to 103 atoms): 483 to 998 s each on 16 vCPUs (AMD EPYC, Intel Xeon)."]}